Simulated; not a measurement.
{"formula": "TlSbS2", "space_group": "P-1", "property": "the electronic and static permittivities, Born charges and optical vibrations at Γ", "method": {"name": "the dielectric response, starting from the crystal as relaxed in PBEsol", "program": "our DFT code", "run_in": "PBEsol", "as_run": ["Our DFT code calculated the response to a field and the vibrations at Γ by perturbation theory in PBEsol, for the relaxed crystal."], "by_quantity": ["birefringence: PBEsol, of the electrons alone, at long wavelengths; in size", "refractive index: PBEsol, of the electrons alone, at long wavelengths"], "in_general": "Perturbation theory gives the electronic permittivity and, except in most magnets, the Born charges. Where it can't take the ground state's functional, another stands in. Harmonic vibrations give the ions' part. Against measurements, r²SCAN's electronic permittivity was typically 5% off (HSE06's 2%), at worst 31% high or 66% low, and the top frequency 3%. Across 120 crystals, r²SCAN's static permittivity was typically 4% off below 20, and 21% above. Our DFT code gives the electrons' response and force constants. A repeat uses VASP. Our own scripts take slopes where runs give only forces or Berry phases, impose symmetry and sum rules, find the modes, and apply Gonze and Lee's formulas.", "caveats": ["In our tests r²SCAN's ε∞ was 7% above measurement in GaAs, but 29% in Cu₂O, whose band edge has d states."]}, "notes": ["Our DFT code calculated the response to a field and the vibrations at Γ by perturbation theory in PBEsol, for the relaxed crystal."], "caution": "Some of these results are doubtful; see the notes after them.", "values": {"electronic_permittivity": 12.17, "static_permittivity": 45.8, "refractive_index": 3.489, "birefringence": 0.625, "lowest_optical_vibration_at_Γ_in_cm⁻¹": 29, "highest_vibration_at_Γ_without_the_longitudinal_shift_in_cm⁻¹": 319, "highest_vibration_at_Γ_with_the_longitudinal_shift_in_cm⁻¹": 330}, "structure": {"cell": {"a": 6.056, "b": 6.279, "c": 11.676, "alpha": 102.53, "beta": 96.65, "gamma": 104.88}, "sites": [["Tl", "2i", 0.0636, 0.3045, 0.1649], ["Tl", "2i", 0.3998, 0.7181, 0.5823], ["Sb", "2i", 0.1059, 0.2242, 0.6577], ["Sb", "2i", 0.455, 0.7827, 0.0905], ["S", "2i", 0.0845, 0.1842, 0.4068], ["S", "2i", 0.1349, 0.2247, 0.8848], ["S", "2i", 0.481, 0.8043, 0.86], ["S", "2i", 0.482, 0.7787, 0.3259]], "relaxed_in": "PBEsol", "starting_structure": "a measured one from the Crystallography Open Database"}, "notes_on_the_results": {"notes": ["Electronic permittivity ε∞, with the ions held: principal values of 10.36, 11.38 and 14.77, with a mean of 12.17. Well below the gap and above the vibrations, the mean gives a refractive index of 3.489, and the birefringence is 0.625. In PBEsol, whose gaps are usually too narrow, the least direct gap is only 1.01 eV, so the index and the figures that follow from it may be too large. In our tests r²SCAN's ε∞ was 7% above measurement in GaAs, but 29% in Cu₂O, whose band edge has d states.", "Born charges in e, as means over directions, with their range over an element's sites: Tl +2.30 to +2.32, Sb +3.57 to +3.80, S −3.21 to −2.89.", "Static permittivity, with the ions free and the cell held: principal values of 18.2, 22.8 and 96.3, with a mean of 45.8. Of the 33.6 that the ions add to the mean, 7.99 comes from the vibration at 112 cm⁻¹ (kinetic energy 64% S and 33% Sb), 5.05 from that at 53 cm⁻¹ (45% Tl, 33% Sb and 21% S) and 3.81 from that at 32 cm⁻¹ (55% Tl, 33% Sb and 12% S). The lowest vibration that adds 0.1 or more is at 31 cm⁻¹ (67% Tl, 22% Sb and 11% S), and adds 2.49. The polar vibrations' mean frequency, weighted by what each adds and taken over inverse squares, is 56 cm⁻¹.", "Optical vibrations at Γ, without the longitudinal shift, run from 29 to 319 cm⁻¹, and number 45. The lowest one's kinetic energy is 65% Tl, 22% Sb and 13% S, and the highest one's 81% S and 19% Sb. With the field that a long polar wave brings, the highest frequency in any direction is 330 cm⁻¹."], "on_the_method": {"caveats": ["In PBEsol, whose gaps are usually too narrow, the least direct gap is only 1.01 eV, so the index and the figures that follow from it may be too large."]}}, "run_times": {"this_calculation": ["Our DFT code, PBEsol DFPT Γ-point phonons, permittivity and Born charges with their ground state (16 atoms, 64 k-points, further k-points of its own for the field's response): 2.0 min on 16 vCPUs (AMD EPYC).", "Our DFT code, PBEsol DFPT Γ-point phonons with their ground state (16 atoms, 224 k-points): 4.4 min on 16 vCPUs (AMD EPYC).", "Together these used 1.7 vCPU-hours."]}}